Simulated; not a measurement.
{"formula": "Mn2SiSe4", "space_group": "Pnma", "property": "relaxed structure and formation energy", "method": {"name": "r²SCAN", "program": "dft", "known_error": "On compounds other than oxides and halides in our tests, it missed measured formation enthalpies by 0.06 eV per atom and volumes by 1.6% on average. Its competing phases and elements may have used any of our builds. Put on one zero, their energies agreed within 0.13 meV per atom in nine of ten, but about one magnetic run in fifty ended in another state."}, "notes": ["A learned potential took the relaxation's first steps, and DFT finished it. No distortion of lower symmetry was looked for, except any that an order of spins or orbitals brings, so the crystal may be unstable against one.", "The hull is built from a list of measured and predicted phases of these elements, in the same method. Most of those were relaxed by a learned potential and then loosely by DFT, which in a few left the potential's cell as it was.", "In our tests the cohesive energies of 22 transition metals missed by 0.4 eV per atom on average, and a compound carries its elements' errors in proportion.", "A label such as Mn1 counts that element's sites, in the structure's order.", "Our list of phases has no other structure of this formula, so none was compared.", "r²SCAN can choose the wrong magnetic order, or give one to a crystal that really has none."], "caution": "Some of these results are doubtful; see the notes after them.", "structure": {"cell": {"a": 13.281, "b": 7.755, "c": 6.238}, "sites": [["Mn", "4a", 0, 0, 0], ["Mn", "4c", 0.2313, 0.25, 0.4926], ["Si", "4c", 0.4114, 0.25, 0.9058], ["Se", "4c", 0.0696, 0.25, 0.7421], ["Se", "4c", 0.4077, 0.25, 0.2673], ["Se", "8d", 0.1679, 0.5191, 0.2493]], "relaxed_in": "r²SCAN", "before_relaxation": {"source": "a calculated one from the Materials Project", "space_group": "Pnma", "cell": {"a": 13.35, "b": 7.801, "c": 6.247}, "sites": [["Mn", "4a", 0, 0, 0], ["Mn", "4c", 0.2327, 0.25, 0.4939], ["Si", "4c", 0.4112, 0.25, 0.9056], ["Se", "4c", 0.0685, 0.25, 0.7422], ["Se", "4c", 0.4077, 0.25, 0.2667], ["Se", "8d", 0.1676, 0.5202, 0.2494]]}}, "values": {"formation_energy_eV_per_atom": -0.756, "energy_above_hull_meV_per_atom": 7, "cohesive_energy_eV_per_atom": 3.79, "band_gap_eV": 1.09, "gap_is_direct": true, "least_direct_gap_eV": 1.09, "density_g_per_cm3": 4.69, "volume_Å3_per_atom": 22.94, "magnetic_order": "antiferromagnetic", "kind_of_order_is_decided_in_this_method": true, "net_moment_μB_per_formula_unit": 0.0, "dimensions_of_bonding": 3, "is_polar": false, "nearest_neighbours_Å": {"Si–Se": 2.26, "Mn–Se": 2.65}, "neighbours": {"Mn1": "6 Se (2 at 2.68, 2 at 2.71 and 2 at 2.72 Å) [MnSe₆ octahedron, angles 84 to 96°]", "Mn2": "6 Se at 2.65 to 2.75 Å [MnSe₆ octahedron, angles 81 to 101°]", "Si": "4 Se (1 at 2.26, 2 at 2.29 and 1 at 2.30 Å) [SiSe₄ tetrahedron, angles 103 to 115°]", "Se1": "1 Si at 2.30 Å and 3 Mn (1 at 2.65 and 2 at 2.68 Å)", "Se2": "1 Si at 2.26 Å and 3 Mn (2 at 2.71 and 1 at 2.73 Å)", "Se3": "1 Si at 2.29 Å and 3 Mn (1 at 2.71, 1 at 2.72 and 1 at 2.75 Å)"}, "shortest_distances_of_other_pairs_Å": {"Mn–Si": 3.4, "Mn–Mn": 3.88}, "lowest_mixture_of_other_formulas": [{"formula": "MnSe", "space_group": "F-43m", "share_of_atoms": 0.571, "formation_energy_eV_per_atom": -0.94, "structure_is_from": "the Materials Project"}, {"formula": "SiSe2", "space_group": "P2_1/c", "share_of_atoms": 0.429, "formation_energy_eV_per_atom": -0.526, "structure_is_by_analogy": true}], "energy_above_that_mixture_meV_per_atom": 7}, "measured": ["The measured Néel temperature is 65.5 K, by magnetic susceptibility, on a polycrystal (Nhalil et al., arXiv:1905.01037, 2019).", "The measured Weiss temperature is −336 K, by magnetic susceptibility, on a polycrystal (Nhalil et al., arXiv:1905.01037, 2019).", "Measured: density 4.66 g/cm³ (orthorhombic, X-ray density)."], "notes_on_the_results": {"notes": ["Through its 6 Se, Mn1 shares edges with 4 Mn and 2 Si, and corners with 4 Mn (Mn–Se–Mn 122 to 129°) and 2 Si. Through its 6 Se, Mn2 shares edges with 2 Mn and 1 Si, and corners with 8 Mn (Mn–Se–Mn 122 to 132°) and 4 Si. Through its 4 Se, Si shares edges with 3 Mn, and corners with 6 Mn.", "The formation energy is relative to antiferromagnetic δ-Mn (lower in r²SCAN than its usual form), diamond Si and trigonal Se.", "The MnSe in the mixture lies 40 meV per atom below its usual form, which is in space group Fm-3m (COD 1541251).", "The SiSe₂ in the mixture lies 9 meV per atom below a measured form, which is in space group Ibam (COD 2107125).", "The relaxed crystal is itself among the listed phases, one from the Materials Project, and the Materials Project or the COD lists a sample in its space group.", "The band gap is direct, at Γ.", "Without a U, the gap in r²SCAN of a compound with moments on an open d shell can be several times too narrow."]}, "run_times": {"relaxation_and_ground_state": ["The learned potential PET-OMat, first guess at the structure, which DFT may not use (28 atoms): 10 s on 4 vCPUs (Intel Xeon).", "r²SCAN single point (28 atoms, 18 k-points, spin-polarised): 87 s on 4 vCPUs (Intel Xeon).", "r²SCAN single point, 41 runs (spin-polarised): from 10 s to 49 s (both of those: 28 atoms, 36 k-points, light settings) on 16 vCPUs (AMD EPYC), summing to 19 min.", "r²SCAN relaxation, 2 runs (28 atoms, spin-polarised): 20 s (18 k-points, 5 steps) and 42 s (36 k-points, 6 steps) on 16 vCPUs (AMD EPYC).", "r²SCAN single point with band energies, 2 runs (28 atoms, 72 k-points, spin-polarised): 39 s (bands at 5 k-points) and 61 s (bands at 42 k-points) on 16 vCPUs (AMD EPYC).", "Together these used 6.0 vCPU-hours."]}}